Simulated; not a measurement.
{"formula": "Sr3Pt2Si4", "space_group": "C2/m", "property": "electric field gradients and quadrupole couplings", "method": {"name": "r²SCAN", "program": "dft", "known_error": "These runs use's own PAW data, which differ from the ground state's."}, "notes": ["The gradients are for atoms at rest. Vzz is the tensor's principal value of largest size. A coupling is the size of eQVzz/h, for the isotope's tabulated quadrupole moment Q (Stone, IAEA, INDC(NDS)-0833, 2021). A site's number counts its element's sites in the structure's order.", "Spin–orbit coupling is left out, which can move the gradients at and beside Pt. In our tests it moved some heavy elements' by next to nothing, and Bi's in Bi₂Se₃ by over half.", "We haven't compared a gradient at Pt with measurement, so the known error doesn't cover it."], "caution": "Some of these results are doubtful; see the notes after them.", "values": {"sites": {"Sr1": {"Vzz_1e21_V_per_m2": -4.76, "asymmetry": 0.74, "isotope": "87Sr", "quadrupole_coupling_size_MHz": 35.1, "highest_NQR_line_MHz": 5.59}, "Sr2": {"Vzz_1e21_V_per_m2": -4.49, "asymmetry": 0.02, "isotope": "87Sr", "quadrupole_coupling_size_MHz": 33.1, "highest_NQR_line_MHz": 5.52}, "Pt": {"Vzz_1e21_V_per_m2": -28.5, "asymmetry": 0.72, "Vzz_axis": "towards a neighbouring Si"}, "Si1": {"Vzz_1e21_V_per_m2": -1.52, "asymmetry": 0.77}, "Si2": {"Vzz_1e21_V_per_m2": 1.96, "asymmetry": 0.99}}}, "structure": {"cell": {"a": 12.043, "b": 3.981, "c": 8.76, "beta": 94.9}, "sites": [["Sr", "2a", 0, 0, 0], ["Sr", "4i", 0.3317, 0, 0.3352], ["Pt", "4i", 0.3902, 0, 0.7225], ["Si", "4i", 0.0526, 0, 0.3892], ["Si", "4i", 0.2803, 0, 0.9383]], "relaxed_in": "r²SCAN", "starting_structure": "a calculated one from the Alexandria database"}, "ground_state": {"method": "r²SCAN", "program": "dft", "energy_above_hull_meV_per_atom": 23, "magnetic_order": "none"}, "notes_on_the_results": {"notes": ["By Löwdin's projections in the DFT code, Pt's d orbitals hold 9.03 electrons, and dxy + dx²−y² − (dxz + dyz)/2 − dz² is +0.10, with z along the axis of Vzz. These counts move charge from anions to cations, so they compare only between sites with like neighbours, and to about 0.03 electron. A positive imbalance makes Vzz more positive, but uneven p orbitals, which aren't counted, often outweigh it.", "The gradient at Pt is what is left of large parts that cancel.", "At Sr1, Sr2, Si1 and Si2, a coarser mesh of k-points may change the gradient by up to a quarter, or by 0.04 × 10²¹ V/m² where it is small.", "Where the asymmetry is near 1, Vzz's sign and axis say little."]}, "run_times": {"this_property": ["r²SCAN single point with electric field gradients (9 atoms, 2,058 k-points): 31 s on 16 vCPUs (Intel Xeon).", "r²SCAN single point with electric field gradients on a coarser k-mesh as a check (9 atoms, 960 k-points): 63 s on 4 vCPUs (Intel Xeon).", "r²SCAN single point (9 atoms, 432 k-points): 12 s on 16 vCPUs (AMD EPYC).", "Together these used 16 vCPU-minutes."]}}